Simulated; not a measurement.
{"material": "amorphous Si₃N₄", "defect": "In in place of Si", "method": "These results are calculated by density functional theory, in the hybrid HSE06 unless a key names another functional. The film is modelled by 6 periodic cells, with no surface, which were chosen from 32 for a low energy, a wide gap and few dangling bonds. First learned NEP potentials quenched them from the melt at about 20 K/ps and a chosen density, with springs against gas molecules, and the learned PET-MAD-S 1.6 annealed those. r²SCAN then aged each by keeping whichever of over 100 local disturbances lowered it, and r²SCAN+rVV10 relaxed it to zero stress. Plain r²SCAN then relaxed its atoms once more. Each site is a random Si atom of a cell. The film only relaxes about the defect, and isn't melted or annealed with it, so an impurity that was there during growth may be bonded otherwise. Our plane-wave PAW DFT code relaxed each charge at fixed volume and spin, first in r²SCAN (500 eV) from distorted starts and from the neighbouring charges' structures, and then in HSE06 (450 eV) from the best of those, at Γ. Spin–orbit coupling and zero-point motion are left out. Charged cells have Kumagai and Oba's correction, and vertical levels that of Gake et al., both in our own code, with the film's dielectric constants from perturbation theory in r²SCAN, at Γ in one to three of its cells.", "known_error": "In our tests, mostly on vacancies, H and main-group guests in oxides and nitrides, a site's thermodynamic level in HSE06 moved by 0.05 eV in VASP at the same structures (root mean square), by 0.2 in a cell four times as large, and by 0.2 with 60% more starts, which moved a mean of six sites by 0.1. Most hardly moved, and a few by 1 eV or more. Those starts moved HSE06's vertical levels by 0.4 eV, and formation energies in both HSE06 and r²SCAN by 0.2, apart from two sites in Si₃N₄. Where we compared them, HSE06's gaps of such cells lay from about 1.5 eV under measured ones (SiO₂ and AlN) to about 1 over (Nb₂O₅), so whether a level near an edge is in a real film's gap isn't settled.", "check_against_measurements": "We found no measured level of an identified defect in an amorphous nitride. In HSE06, eleven vertical levels in amorphous oxides were 0.9 eV from measured absorption, photoemission and detrapping energies (root mean square), which misses our bar of 0.6, though an absorption also has the attraction that these leave out. The error in a change was 1.2 eV, against 2.1 for predicting none. HSE06's thermodynamic levels in two silicate glasses failed against redox potentials in melts: under 80% of pairs were in order, and changes were worse than predicting none. A melt compensates each charge and these cells don't, and the errors follow the defect's charge, by about 1 eV for each unit.", "definitions": "A level is the Fermi level at which two relaxed charges are equal in energy, whatever barrier lies between them. A vertical level keeps the atoms of its first charge, and has no attraction between electron and hole. Each method's edges are its own highest filled and lowest empty levels of the same cell with nothing added. They can be tail states, and they and the film's own traps can lie on the miscoordinated atoms that a fast quench leaves. U is the level at which a charge gains an electron less that at which it loses one. It is given only at sites where every carrier is on or beside the defect, and the spin on the In changes in both steps with no bond between anions made or broken, so its mean needn't be the difference of the mean levels. A carrier counts as spread if under about half of it lies in a sphere of 15 atoms' volume. So small a cell can't hold a shallow, hydrogen-like state. A state with no unpaired electron is spin-restricted. Each method has its own state of each charge, which is the lowest that it found, except that one with a spread carrier has to be 0.7 eV lower to count, and one with a carrier trapped elsewhere 0.5 eV. Charges that weren't tried can be lower, as the film itself can trap further carriers. A bond is any contact within 0.45 Å of the covalent radii's sum that no third atom bridges at over 80°. Formation energies have the Fermi level at the method's own valence edge, and exchange atoms with tetragonal In and Si. They leave out what the glass itself gained, where undoing the defect shows a gain. If the In held all the change, its formal valence would be the charge plus 4. An atom's spin or share is that in its Voronoi cell.", "charges_tried": ["0", "−1", "−2", "−3"], "site": "6 of 6", "place_angstrom": [0.89, 9.34, 6.56], "bonds_of_the_Si_that_was_there_in_r2scan": "N at 1.71, N at 1.72, N at 1.73, N at 1.75 Å", "the_host_cells_atoms_by_number_of_bonds_in_r2scan": {"N": {"2": 1, "3": 60, "4": 3}, "Si": {"4": 46, "5": 2}}, "structure_before_relaxing_made_from_the_r2scan_host": {"lattice_angstrom": [[10.866, -0.088, 0.295], [-0.088, 10.494, 0.04], [0.295, 0.04, 10.724]], "positions_angstrom": {"N1": [0.56, 8.47, 8.02], "N2": [6.77, 1.31, 4.65], "N3": [5.46, 4.02, 6.15], "N4": [11.08, 0.32, 6.67], "N5": [6.6, 5.44, 7.87], "N6": [0.58, 2.93, 6.94], "N7": [1.44, 10.17, 0.39], "N8": [7.88, 6.0, 10.3], "N9": [8.5, 2.17, 2.71], "N10": [9.16, 0.1, 4.57], "N11": [7.4, 5.54, 5.11], "N12": [8.8, 4.0, 6.97], "N13": [10.14, 1.67, 0.5], "N14": [2.56, 9.46, 6.2], "N15": [0.53, 8.18, 5.36], "N16": [10.78, 8.97, 2.85], "N17": [2.85, 3.93, 5.92], "N18": [7.27, 5.29, 2.46], "N19": [3.77, 9.6, 8.88], "N20": [6.74, 8.08, 8.52], "N21": [9.9, 2.83, 4.82], "N22": [2.49, 5.02, 10.79], "N23": [3.82, 8.86, 0.98], "N24": [2.73, 0.16, 2.77], "N25": [8.17, 10.1, 2.03], "N26": [4.64, 6.51, 2.17], "N27": [5.17, 9.72, 3.69], "N28": [9.37, 2.07, 8.68], "N29": [5.74, 4.02, 1.01], "N30": [5.74, 1.39, 2.04], "N31": [5.2, 10.49, 7.02], "N32": [3.22, 2.82, 1.86], "N33": [2.08, 2.42, 10.16], "N34": [2.97, 1.57, 7.5], "N35": [4.16, 4.04, 8.75], "N36": [0.48, 3.46, 2.01], "N37": [10.99, 0.88, 2.86], "N38": [0.36, 0.39, 8.91], "N39": [8.87, 3.8, 0.54], "N40": [10.94, 6.4, 10.22], "N41": [3.0, 8.14, 3.52], "N42": [2.31, 6.0, 8.01], "N43": [2.71, 6.46, 5.18], "N44": [4.73, 4.79, 3.91], "N45": [5.19, 7.09, 4.96], "N46": [8.89, 6.88, 6.83], "N47": [2.33, 7.55, 10.11], "N48": [9.02, 7.32, 1.6], "N49": [9.65, 6.61, 4.09], "N50": [7.03, 9.1, 5.88], "N51": [7.68, 1.71, 10.8], "N52": [6.64, 2.66, 8.36], "N53": [9.05, 9.47, 7.54], "N54": [0.88, 6.53, 1.98], "N55": [0.31, 5.39, 5.89], "N56": [9.08, 8.6, 9.98], "N57": [6.46, 8.27, 0.68], "N58": [6.57, 10.36, 9.38], "N59": [4.82, 1.87, 10.21], "N60": [4.96, 6.52, 9.99], "N61": [7.26, 7.85, 3.43], "N62": [4.25, 1.96, 4.33], "N63": [1.7, 2.18, 4.42], "N64": [8.2, 1.24, 6.52], "Si65": [2.95, 9.13, 10.43], "Si66": [10.32, 6.74, 5.67], "Si67": [1.88, 3.47, 0.88], "Si68": [6.73, 0.32, 6.06], "Si69": [2.07, 5.41, 6.33], "Si70": [3.76, 9.37, 2.68], "Si71": [5.75, 5.49, 5.22], "Si72": [10.85, 1.45, 8.01], "Si73": [4.27, 3.53, 5.05], "Si74": [6.41, 1.53, 9.67], "Si75": [9.79, 2.87, 1.7], "Si76": [5.62, 3.99, 7.84], "Si77": [1.17, 6.35, 0.41], "Si78": [3.48, 2.45, 9.13], "Si79": [1.11, 10.22, 2.11], "Si80": [9.62, 10.22, 3.07], "Si81": [3.46, 5.54, 9.41], "Si82": [9.39, 6.96, 10.65], "Si83": [1.24, 7.14, 8.8], "Si84": [5.44, 9.52, 8.44], "Si85": [6.53, 6.42, 9.26], "Si86": [8.01, 6.3, 3.68], "Si87": [8.48, 1.75, 4.43], "Si88": [5.54, 5.07, 2.37], "Si89": [2.92, 1.78, 3.28], "Si90": [7.44, 4.7, 0.83], "Si91": [7.69, 8.43, 1.91], "Si92": [6.12, 8.46, 4.52], "Si93": [4.84, 7.47, 0.77], "Si94": [11.19, 2.34, 3.77], "Si95": [7.95, 5.44, 6.74], "Si96": [9.18, 2.37, 10.31], "Si97": [10.43, 7.3, 2.68], "Si98": [4.79, 2.54, 1.08], "Si99": [10.35, 3.78, 6.24], "Si100": [3.87, 6.66, 3.83], "Si101": [8.17, 2.56, 7.61], "Si102": [7.41, 8.99, 9.97], "Si103": [7.93, 8.29, 7.11], "Si104": [7.45, 1.14, 1.7], "Si105": [10.16, 9.35, 8.9], "Si106": [2.25, 8.09, 5.03], "Si107": [3.48, 10.44, 7.3], "Si108": [5.49, 0.96, 3.66], "Si109": [2.04, 2.47, 6.17], "Si110": [0.99, 1.05, 10.33], "Si111": [9.46, 0.06, 6.2], "In112": [0.89, 9.34, 6.56]}}, "gap_in_hse06_ev": 3.91, "gap_in_r2scan_ev": 3.02, "levels": [{"charges": "0/−1", "above_valence_edge_in_hse06_ev": 0.6, "below_conduction_edge_in_hse06_ev": 3.31, "above_valence_edge_in_r2scan_ev": 0.1, "notes_on_hse06": ["Here a carrier lies mainly on the film's atoms beyond the defect's first neighbours at charge 0, in a trap that the film has anyway or that the defect made."]}, {"charges": "−1/−2", "above_valence_edge_in_hse06_ev": 3.38, "below_conduction_edge_in_hse06_ev": 0.54, "above_valence_edge_in_r2scan_ev": 2.65, "notes_on_hse06": ["Here a carrier lies mainly on the film's atoms beyond the defect's first neighbours at charge −2, in a trap that the film has anyway or that the defect made."]}, {"charges": "−2/−3", "above_valence_edge_in_hse06_ev": 3.57, "below_conduction_edge_in_hse06_ev": 0.35, "above_valence_edge_in_r2scan_ev": 3.0, "notes_on_hse06": ["Here a carrier lies mainly on the film's atoms beyond the defect's first neighbours at charge −2 and −3, in a trap that the film has anyway or that the defect made."]}], "states_in_hse06": [{"charge": "0", "unpaired_electrons": 1, "carriers": "some trapped elsewhere in the film", "lowest_of_the_charges_tried_at_fermi_levels": "below 0.60 eV", "formation_energy_in_r2scan_ev": 5.56, "bonds_of_the_added_In": "N at 2.02, N at 2.05, N at 2.06, N at 2.06 Å", "atoms_with_most_spin": [{"atom": "N54", "spin": 0.77, "from_the_added_atom_angstrom": 5.4, "bonds": "Si at 1.68, Si at 1.70 Å"}], "unpaired_electrons_tried_in_either_method": [1], "starts": {"HSE06": 3, "r²SCAN": 8}, "largest_force_ev_per_angstrom": 0.01, "relaxed_positions_of_atoms_that_moved_over_0.15_angstrom": {"N1": [0.46, 8.35, 8.15], "N4": [10.92, 0.77, 6.56], "N6": [0.64, 3.1, 7.08], "N14": [2.9, 9.41, 6.05], "N15": [0.61, 8.09, 5.18], "Si72": [10.81, 1.6, 8.04], "In112": [0.92, 9.59, 6.57]}}, {"charge": "−1", "unpaired_electrons": 0, "lowest_of_the_charges_tried_at_fermi_levels": "above 0.60 eV and below 3.38 eV", "formation_energy_in_r2scan_ev": 5.66, "correction_included_in_hse06_ev": 0.07, "bonds_of_the_added_In": "N at 2.02, N at 2.05, N at 2.06, N at 2.06 Å", "unpaired_electrons_tried_in_either_method": [0], "starts": {"HSE06": 1, "r²SCAN": 8}, "largest_force_ev_per_angstrom": 0.02, "relaxed_positions_of_atoms_that_moved_over_0.15_angstrom": {"N1": [0.48, 8.37, 8.17], "N4": [10.91, 0.77, 6.56], "N6": [0.64, 3.1, 7.06], "N14": [2.9, 9.42, 6.06], "N15": [0.62, 8.09, 5.2], "N31": [5.28, 10.58, 7.11], "Si72": [10.81, 1.6, 8.04], "In112": [0.92, 9.59, 6.57]}}, {"charge": "−2", "unpaired_electrons": 1, "carriers": "some trapped elsewhere in the film", "lowest_of_the_charges_tried_at_fermi_levels": "above 3.38 eV and below 3.57 eV", "formation_energy_in_r2scan_ev": 8.32, "correction_included_in_hse06_ev": 0.54, "bonds_of_the_added_In": "N at 2.03, N at 2.05, N at 2.05, N at 2.06 Å", "atoms_with_most_spin": [{"atom": "Si84", "spin": 0.56, "from_the_added_atom_angstrom": 4.8, "bonds": "N at 1.74, N at 1.77, N at 1.79 Å"}, {"atom": "N20", "spin": 0.13, "from_the_added_atom_angstrom": 5.2, "bonds": "Si at 1.72, Si at 1.74, Si at 1.75 Å"}, {"atom": "N19", "spin": 0.12, "from_the_added_atom_angstrom": 3.6, "bonds": "Si at 1.77, Si at 1.77, Si at 1.82 Å"}], "other_minima": [{"uncorrected_energy_over_this_in_hse06_ev": 0.33, "unpaired_electrons": 1}], "unpaired_electrons_tried_in_either_method": [1], "starts": {"HSE06": 3, "r²SCAN": 15}, "largest_force_ev_per_angstrom": 0.041, "relaxed_positions_of_atoms_that_moved_over_0.15_angstrom": {"N1": [0.48, 8.36, 8.17], "N4": [10.88, 0.78, 6.56], "N6": [0.62, 3.12, 7.05], "N14": [2.86, 9.47, 6.05], "N15": [0.62, 8.08, 5.19], "N19": [3.6, 9.83, 8.91], "N20": [7.09, 7.9, 8.58], "N31": [5.18, 10.72, 7.1], "N56": [9.12, 8.67, 10.11], "Si72": [10.82, 1.6, 8.03], "Si84": [5.27, 9.51, 8.42], "Si111": [9.36, 0.17, 6.26], "In112": [0.87, 9.58, 6.56]}}, {"charge": "−3", "unpaired_electrons": 0, "carriers": "some trapped elsewhere in the film", "lowest_of_the_charges_tried_at_fermi_levels": "above 3.57 eV", "formation_energy_in_r2scan_ev": 11.32, "correction_included_in_hse06_ev": 1.48, "bonds_of_the_added_In": "N at 2.06, N at 2.10, N at 2.15, N at 2.16, N at 2.26 Å", "trapped_pairs": [{"what": "a pair of electrons", "mainly_on": [{"atom": "Si78", "share": 0.48, "from_the_added_atom_angstrom": 4.9, "bonds": "N at 1.82, N at 1.85, N at 1.90 Å"}, {"atom": "N34", "share": 0.11, "from_the_added_atom_angstrom": 2.3, "bonds": "Si at 1.65, Si at 1.66, In at 2.26 Å"}]}], "other_minima": [{"uncorrected_energy_over_this_in_hse06_ev": 0.12, "unpaired_electrons": 0}, {"uncorrected_energy_over_this_in_hse06_ev": 0.28, "unpaired_electrons": 2}], "unpaired_electrons_tried_in_either_method": [0, 2], "starts": {"HSE06": 3, "r²SCAN": 22}, "largest_force_ev_per_angstrom": 0.018, "relaxed_positions_of_atoms_that_moved_over_0.15_angstrom": {"N4": [10.77, 0.74, 6.5], "N14": [3.03, 8.89, 6.21], "N15": [0.63, 8.02, 5.2], "N17": [2.87, 3.75, 5.98], "N34": [2.53, 0.92, 6.66], "N35": [4.25, 4.15, 8.92], "N43": [2.76, 6.2, 5.1], "N59": [4.91, 1.9, 10.38], "N63": [1.65, 2.29, 4.27], "N64": [8.03, 1.23, 6.62], "Si69": [2.07, 5.26, 6.33], "Si78": [3.64, 2.36, 9.16], "Si106": [2.33, 7.86, 5.09], "Si107": [3.51, 10.22, 7.1], "Si109": [1.92, 2.32, 6.02], "Si111": [9.3, 0.13, 6.22], "In112": [1.03, 9.67, 6.42]}}]}